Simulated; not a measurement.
{"property": "capture of carriers at a defect's level", "host": "wurtzite GaN", "formula": "GaN", "space_group": "P6_3mc", "defect": "Mn on a site of Ga next to a vacancy of N", "symbol": "Mn_Ga–v_N", "level": "(+1/0)", "series": ["Capture at the levels of Mn_Ga–v_N in wurtzite GaN", "Capture at the (+1/0) level of Mn_Ga in wurtzite GaN, alone and with a neighbouring defect", "Capture at the (+1/0) level of v_N in wurtzite GaN, alone and with a neighbouring defect"], "method": "Every value is calculated by DFT, and not measured, in our plane-wave PAW DFT code. Each is under its method's name: the screened hybrid HSE06; DD-r²SCAN, which is r²SCAN with a share of 1/ε∞ = 0.184 of unscreened exact exchange; the middle-range hybrid HISS; or plain r²SCAN, whose gap is too narrow. The cell has 156 sites, on r²SCAN's lattice, with one mean-value k-point and smooth cutoffs centred on 480 eV (HSE06 and HISS) and 510 eV (DD-r²SCAN and r²SCAN). Each charge's start came from a search of many sites, shapes and spins in r²SCAN and HSE06, on an earlier build. HSE06 relaxed those starts. To find two states that a downhill path joins, one charge's structure is then given the other charge and relaxed. Each method relaxed both states at those spins, and followed each along the line through the minima, with closed shells kept unpolarised. Lower electronic states were searched for at both minima's structures, and not at the other points. The points take a looser SCF tolerance than the default, which moved a test's energy by under 0.2 meV. Where the carrier leaves its orbital on the defect, the difference of the two curves is extended as a straight line. Levels have Kumagai and Oba's correction (Phys. Rev. B 89, 195205), and count from that method's own band edges. The ions beyond the cell are added, as a second vibration that a point charge displaces, to the relaxation energies, Huang–Rhys factors, light, barriers and cross-sections. Cross-sections follow Alkauskas, Yan and Van de Walle (Phys. Rev. B 90, 075202), on each method's anharmonic curves. All take HSE06's electron–phonon coupling with the bands within 26 meV of the edge, uncorrected for the cell's charge, and a point charge's Sommerfeld factor at HSE06's harmonic mean mass. That analysis is by our own code. There is no spin–orbit coupling, dispersion term, vibrational entropy or narrowing of the gap by vibrations.", "lab_check": {"result": "This kind missed most of the marks that were set before it was compared with measurements. Only its levels passed. The figures are HSE06's, mostly for Si, Ge and GaN, and no gate oxide or silicon nitride was checked.", "levels": "Passed in HSE06 and DD-r²SCAN, and missed in the other two. 55 of 57 were found, and missed by 0.13 eV on average (10% of the gap), and by up to 0.67. DD-r²SCAN's missed by 0.13, HISS's by 0.18 and r²SCAN's by 0.28. Differences within a host missed by 0.14 eV, which is 90% of their mean size, though those over 0.2 eV had the right sign in 93% of pairs. The only three in oxides (Ga₂O₃ and ZnO) were all about 0.4 eV too shallow (34 to 71% of their depth). HSE06's gaps of GaN and AlN are 8% too narrow, and the other hybrids' 5 to 16% too wide. Oxides' gaps may be further off.", "relaxation_energies": "Missed. 20 were too large by 0.17 eV on average (53% of the measured mean), as an offset and not a factor, and the other hybrids' were larger still. In GaN about 0.07 eV of that comes from how the measured ones are defined. Changes within a host were good to 28%, and those over 0.1 eV had the right sign in 96% of pairs. Ten phonon energies were 37% too low, largely as they leave out the ions beyond the cell.", "light": "Missed. All 16 energies were too low, by 0.45 eV on average (17%; DD-r²SCAN's missed by 12% and HISS's by 11%) and by up to 1.3 in ZnO, though changes over 0.2 eV within a host all had the right sign. Ten widths in GaN were within 11% on average, but their order was unreliable.", "cross_sections": "Missed badly. 30 of 44 got a value. The 16 that release under three times their relaxation energy were off by a median factor of 10, and by up to 10⁵. The other 14 were off by a median factor of about 6,000, and by up to 10¹⁰ or more, nearly all too low, as were all 7 at attractive centres.", "barriers": "Missed. The cross-sections' own had a value for only 11, which missed by 0.02 eV on average, or as much as their size. Of the 16 classical barriers on the curves, 8 were under 0.1 eV, and the rest were 0.12 to 2.3 eV. So a high barrier or a small cross-section here doesn't show that the real capture is slow."}, "known_error": "A random sample, of 69 levels of 25 defects, was repeated in HSE06 in a cell about twice as large, at one k-point. In gaps over 2 eV the levels moved by 0.3% of the gap on average, the relaxation energies by 1.5% of their mean and the barriers by 5% of theirs. In narrower gaps those were 1.3%, 7% and 27%, the last mostly in a few cases. Cross-sections typically moved under twofold, but at worst by over 10⁵ (in Ge). By the later, fuller set of those repeats, about one in nine distances between the minima, and one in seven Huang–Rhys factors, moved by 10% or more. Searching 26 crossings in all coordinates changed their barriers by about 20% of their mean, and lowered 5 by over 0.1 eV. In a small cell, VASP's HSE06 repeated 172 sums of the two relaxation energies to 0.3% of their mean in the wider gaps, and to 0.5% in the narrower. In one more it ended in another electronic state, and was 55% higher. A barrier that rests on an extended curve is rough. Searching 61 defects again, with three times the random moves, found a lower state at 7 of their 183 stable charges (4%).", "definitions": "Q is the mass-weighted distance along the straight line from the higher charge's minimum (x = 0) to the lower's (x = 1). A charge's relaxation energy is its energy at the other's structure above its own minimum. Its phonon energy is from the cell's curvature along Q about that minimum, and its Huang–Rhys factor counts the phonons in its relaxation. A barrier on the curves is the least classical energy at which the two states meet, with the carrier at its band's edge. Tunnelling or a crossing off the line can make a real activation energy far lower, and a repulsive centre's field adds to it. Marcus's is (released − λ)²/4λ, for the mean relaxation energy λ, where the two are within twofold. A capture is inverted if it releases more than the final charge's relaxation energy. Light's energies are vertical ones, between the level and that band's edge. They're given where they lie in the gap and both charges keep the carrier on the defect, and don't show that it glows. A width is at half height, for a Gaussian. It takes one vibration along the line for all those in the cell, and so is narrower than they would give wherever soft and stiff ones both take part. A cross-section is for direct capture by many phonons alone, into one final structure, and is the coefficient over √(3kT/m), with the density-of-states mass. It leaves out capture through excited or hydrogen-like states, other vibrations, Auger capture and light, so a real one can be far larger. The carrier is taken to be in its band, though many oxides trap holes by themselves. A host's atom between the sites, with an empty site beside it, has sometimes just swung aside by about 1 Å, with its bonds whole. A small v is a vacancy.", "notes_with_values_in_HSE06_unless_they_name_another_method": ["Some of these results are doubtful; see the notes after them."], "band_gap_eV": {"HSE06": 3.21, "DD-r²SCAN": 3.69, "HISS": 4.06, "r²SCAN": 2.36}, "level_above_valence_band_eV": {"HSE06": 0.84, "DD-r²SCAN": 0.99, "HISS": 0.93, "r²SCAN": 0.61}, "distance_between_the_minima_u½Å": {"HSE06": 2.24, "DD-r²SCAN": 2.23, "HISS": 2.16, "r²SCAN": 2.43}, "longest_move_of_an_atom_Å": {"HSE06": 0.22, "DD-r²SCAN": 0.22, "HISS": 0.21, "r²SCAN": 0.26}, "part_of_each_relaxation_energy_from_ions_beyond_the_cell_eV": 0.14, "states": [{"charge": 1, "net_spin_μB": 4, "structure_in_HSE06": "One Mn lies on a 4-fold site of Ga, with 3 N at 1.92 Å. A 4-fold site of N is empty, 2.02 Å from the Mn.", "relaxation_energy_eV": {"HSE06": 0.63, "DD-r²SCAN": 0.59, "HISS": 0.49, "r²SCAN": 0.57}, "phonon_energy_meV": {"HSE06": 30, "DD-r²SCAN": 30, "HISS": 33, "r²SCAN": 26}, "Huang_Rhys_factor": {"HSE06": 18.0, "DD-r²SCAN": 17.0, "HISS": 12.0, "r²SCAN": 18.0}}, {"charge": 0, "net_spin_μB": 5, "structure_in_HSE06": "One Mn lies on a 4-fold site of Ga, with 3 N at 2.06 Å. A 4-fold site of N is empty, 1.81 Å from the Mn.", "relaxation_energy_eV": {"HSE06": 0.78, "DD-r²SCAN": 0.77, "HISS": 0.85, "r²SCAN": 0.7}, "phonon_energy_meV": {"HSE06": 32, "DD-r²SCAN": 32, "HISS": 35, "r²SCAN": 29}, "Huang_Rhys_factor": {"HSE06": 21.0, "DD-r²SCAN": 21.0, "HISS": 22.0, "r²SCAN": 21.0}}], "electron_capture": {"reaction": "Mn_Ga–v_N(+1) + e⁻ → Mn_Ga–v_N(0)", "centre": "attractive", "energy_released_eV": {"HSE06": 2.38, "DD-r²SCAN": 2.7, "HISS": 3.13, "r²SCAN": 1.75}, "Marcus's_barrier_eV": {"HSE06": 1.0, "DD-r²SCAN": 1.51, "HISS": 2.26, "r²SCAN": 0.49}, "emitted_light_eV": {"HSE06": 1.6, "DD-r²SCAN": 1.94, "HISS": 2.28, "r²SCAN": 1.05}, "its_width_at_0_K_eV": {"HSE06": 0.44, "DD-r²SCAN": 0.44, "HISS": 0.48, "r²SCAN": 0.4}, "absorbed_light_that_frees_the_carrier_eV": {"HSE06": 3.0, "DD-r²SCAN": 3.29, "HISS": 3.62, "r²SCAN": 2.32}, "doubts_on_the_cross_section": "In HSE06 the capture releases over three times its relaxation energy, where one vibration gives far too little, and other routes usually take over. An attractive centre often captures much faster through its hydrogen-like states.", "direct_multiphonon_cross_section_at_300_K_cm²": {"HSE06": 3.3e-22, "DD-r²SCAN": "under 1e-24", "HISS": "under 1e-24", "r²SCAN": 1.2e-18}, "in_HSE06": {"coupling_eV_per_u½Å": 0.011, "coupling_taken_at": "Mn_Ga–v_N(0)", "Sommerfeld_factor_at_300_K": 7.4, "coefficient_at_300_K_cm³_per_s": 8.7e-15, "cross_section_cm²": {"150 K": 2.5e-23, "450 K": 4.4e-21}, "its_activation_energy_near_300_K_eV": 0.15}}, "hole_capture": {"reaction": "Mn_Ga–v_N(0) + h⁺ → Mn_Ga–v_N(+1)", "centre": "neutral", "energy_released_eV": {"HSE06": 0.84, "DD-r²SCAN": 0.99, "HISS": 0.93, "r²SCAN": 0.61}, "barrier_rests_on_an_extended_curve_in": "HSE06, DD-r²SCAN, HISS and r²SCAN", "barrier_on_the_curves_eV": {"HSE06": 0.03, "HISS": 0.04, "r²SCAN": 0.0}, "Marcus's_barrier_eV": {"HSE06": 0.01, "DD-r²SCAN": 0.04, "HISS": 0.02, "r²SCAN": 0.0}, "emitted_light_eV": {"HSE06": 0.21, "DD-r²SCAN": 0.4, "HISS": 0.43}, "absorbed_light_that_frees_the_carrier_eV": {"HSE06": 1.61, "DD-r²SCAN": 1.76, "HISS": 1.77, "r²SCAN": 1.31}, "direct_multiphonon_cross_section_at_300_K_cm²": {"HSE06": 7.8e-17, "DD-r²SCAN": 1.3e-17, "HISS": 4.8e-17, "r²SCAN": 1.6e-16}, "its_range_among_the_hybrids_in_decades": 0.8, "in_HSE06": {"coupling_eV_per_u½Å": 0.0026, "coupling_taken_at": "Mn_Ga–v_N(+1)", "Sommerfeld_factor_at_300_K": 1.0, "coefficient_at_300_K_cm³_per_s": 7.8e-10, "cross_section_cm²": {"150 K": 9.7e-17, "450 K": 6.9e-17}, "its_activation_energy_near_300_K_eV": -0.01}}, "agreement_between_methods": {"the_level_lies": {"in the gap's lower half": "HSE06, DD-r²SCAN, HISS and r²SCAN"}, "the_lower_barrier_on_the_curves_is": {"the hole's": "HSE06, DD-r²SCAN, HISS and r²SCAN"}, "the_electron's_capture_is": {"inverted": "HSE06, DD-r²SCAN, HISS and r²SCAN"}, "the_hole's_capture_is": {"inverted": "HSE06, DD-r²SCAN, HISS and r²SCAN"}, "range_of_λ_among_the_hybrids_as_percent_of_its_mean": 5}, "atoms_in_HSE06": {"orbital_that_takes_the_carrier": "By Löwdin's projections at x = 0.5 and one k-point, which can make like atoms differ, it has 38% on Mn1 (mostly d), 24% on N1 (mostly p), 9% on N3 (mostly p) and 9% on N2 (mostly p), and 3% on the half of the atoms that is furthest from the defect.", "bonds_and_near_distances_that_change_most_Å_from_+1_to_0": ["Ga2–Mn1 3.267 → 3.052", "Ga1–Mn1 3.264 → 3.051", "N1–Mn1 1.923 → 2.063", "Ga3–Mn1 3.207 → 3.070", "N2–Mn1 1.924 → 2.056", "N3–Mn1 1.924 → 2.056", "Ga6–N1 1.984 → 1.911", "Ga5–N2 1.982 → 1.920", "Ga4–N3 1.982 → 1.920"], "shortest_distances_between_a_vacancy's_neighbours_Å": ["Ga–Mn 3.21 → 3.07 (3.18 in the perfect crystal)", "Ga–Ga 3.12 → 3.16 (3.18 in the perfect crystal)", "Ga–Ga 3.13 → 3.16 (3.18 in the perfect crystal)", "Ga–Ga 3.15 → 3.13 (3.18 in the perfect crystal)", "Ga–Mn 3.26 → 3.05 (3.18 in the perfect crystal)", "Ga–Mn 3.27 → 3.05 (3.18 in the perfect crystal)"], "columns": "atom | place at x = 0, in Å from the defect's middle | move to x = 1, in Å | moments at x = 0 and 1, in μB | Bader charges likewise", "nearest_atoms": ["Mn1 | 0.00 -0.97 0.30 | 0.00 0.23 0.00 | 3.72 4.42 | 1.41 1.19", "N1 | 0.00 -0.90 2.22 | 0.00 0.04 0.13 | -0.05 0.06 | -1.57 -1.71", "N2 | 1.65 -1.79 -0.26 | 0.00 -0.02 -0.06 | 0.04 0.07 | -1.66 -1.71", "N3 | -1.65 -1.79 -0.26 | 0.00 -0.02 -0.06 | 0.04 0.07 | -1.66 -1.71", "Ga1 | 1.58 1.89 0.31 | -0.01 -0.01 0.02 | 0.03 0.03 | 1.28 1.25", "Ga2 | -1.58 1.89 0.32 | 0.01 -0.02 0.01 | 0.03 0.03 | 1.28 1.25", "Ga3 | 0.00 1.00 -2.23 | 0.00 -0.03 -0.02 | 0.02 0.03 | 1.27 1.31", "Ga4 | -1.61 -1.79 -2.24 | 0.01 -0.01 0.00 | 0.01 0.02 | 1.69 1.69", "Ga5 | 1.61 -1.79 -2.24 | -0.01 -0.01 0.00 | 0.01 0.02 | 1.69 1.69", "Ga6 | 0.00 0.96 2.91 | 0.00 0.00 0.05 | 0.01 0.02 | 1.68 1.68"]}, "curves_in_HSE06": {"columns": "x | Q in u½Å | the cell's energy in eV above its own minimum, of Mn_Ga–v_N(+1) | of Mn_Ga–v_N(0). Brackets mark a point that the curve leaves out, as one charge's electrons are changing their state there or before it, and a dash one that wasn't obtained.", "points": ["-2.11 | -4.74 | 2.578 | (5.410)", "-1.54 | -3.46 | 1.394 | 3.905", "-1.02 | -2.29 | 0.606 | 2.536", "-0.51 | -1.15 | 0.150 | 1.444", "0.00 | 0.00 | 0.000 | 0.634", "0.25 | 0.56 | 0.033 | 0.356", "0.50 | 1.12 | 0.130 | 0.158", "0.75 | 1.68 | 0.283 | 0.039", "1.00 | 2.24 | 0.482 | 0.000", "1.47 | 3.30 | (0.885) | 0.138", "1.98 | 4.45 | – | 0.596", "2.51 | 5.64 | – | 1.396", "3.07 | 6.90 | – | 2.597"]}, "host_crystal": {"primitive_cell_Å": ["3.1839 0.0000 0.0000", "-1.5920 2.7574 0.0000", "0.0000 0.0000 5.1846"], "supercell_matrix": [[3, -1, 1], [-2, -3, 2], [1, -2, -2]], "nearest_image_Å": 12.6, "means_over_directions_in_r²SCAN": {"optical_permittivity": 5.43, "static_permittivity": 9.95, "mean_longitudinal_optical_phonon_meV": 91}, "masses_of_one_band_and_valley_in_HSE06": {"electron": {"density_of_states": 0.2, "harmonic_mean": 0.2}, "hole": {"density_of_states": 1.4, "harmonic_mean": 0.51}}}, "notes_on_the_results": {"notes_with_values_in_HSE06_unless_they_name_another_method": ["This Mn_Ga–v_N(+1) lies 0.02 eV above the lowest that was found at that charge. The level between the two charges' lowest states is at 0.86 eV from the valence band's edge.", "In HISS the carrier changes its orbital on the defect between the minima. The curves keep to one orbital, so barriers beyond that change are less sure."]}, "run_times": ["HSE06 relaxation and search for lower electronic states in our DFT code, 3 runs (155 atoms): 27 to 45 s each on one H100.", "HSE06 in our DFT code: both charges' relaxations, the points of both curves, and the searches for lower electronic states (155 atoms): 231 s on one H100.", "HSE06 relaxation of the perfect supercell, and band edges in the primitive cell, in our DFT code (156 atoms): 19 s on one H200.", "HSE06 electron–phonon couplings with the band edges in our DFT code (155 atoms): 157 s on one H100.", "DD-r²SCAN in our DFT code: both charges' relaxations, the points of both curves, and the searches for lower electronic states (155 atoms): 302 s on one H100.", "DD-r²SCAN relaxation of the perfect supercell, and band edges in the primitive cell, in our DFT code (156 atoms): 17 s on one H200.", "HISS in our DFT code: both charges' relaxations, the points of both curves, and the searches for lower electronic states (155 atoms): 280 s on one H100.", "HISS relaxation of the perfect supercell, and band edges in the primitive cell, in our DFT code (156 atoms): 28 s on one H200.", "r²SCAN in our DFT code: both charges' relaxations, the points of both curves, and the searches for lower electronic states (155 atoms): 1,201 s on 32 vCPUs (AMD EPYC 9755).", "r²SCAN relaxation of the perfect supercell, and band edges in the primitive cell, in our DFT code (156 atoms): 12 s on one H200."]}